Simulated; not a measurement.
{"formula": "Sr2CoMnO6", "space_group": "I4/mmm", "property": "relaxed structure and formation energy", "method": {"name": "r²SCAN+U (U = 2.3 eV on Co and 1.7 eV on Mn)", "program": "dft", "known_error": "On oxides and halides with a U in our tests, it missed measured formation enthalpies by 0.03 eV per atom and volumes by 1% on average. Its competing phases and elements may have used any of our builds. Put on one zero, their energies agreed within 0.13 meV per atom in nine of ten, but about one magnetic run in fifty ended in another state."}, "notes": ["A learned potential took the relaxation's first steps, and DFT finished it. No distortion of lower symmetry was looked for, except any that an order of spins or orbitals brings, so the crystal may be unstable against one.", "The hull is built from a list of measured and predicted phases of these elements, in the same method. Most of those were relaxed by a learned potential and then loosely by DFT, which in a few left the potential's cell as it was.", "The energies of the metals with a U, and of O₂, F₂ and Cl₂, each have a shift that is fitted to measured formation enthalpies.", "The states at the Fermi level are averaged over about 0.1 eV.", "A label such as O1 counts that element's sites, in the structure's order.", "The formation energy is relative to fcc Sr (ferromagnetic in r²SCAN, unlike the real metal; the moments lower that metal by about 8 meV per Sr atom), Co's fitted energy, Mn's fitted energy and O₂'s fitted energy.", "Our list of phases has no other structure of this formula, so none was compared.", "r²SCAN+U can choose the wrong magnetic order, or give one to a crystal that really has none."], "caution": "Some of these results are doubtful; see the notes after them.", "values": {"formation_energy_eV_per_atom": -2.187, "energy_above_hull_meV_per_atom": 63, "band_gap_eV": 0.0, "states_at_fermi_level_per_eV_per_atom": 0.47, "unenhanced_sommerfeld_coefficient_mJ_per_K2_per_mol_of_atoms": 1.11, "density_g_per_cm3": 5.61, "volume_Å3_per_atom": 11.39, "magnetic_order": "ferromagnetic", "kind_of_order_is_decided_in_this_method": true, "net_moment_μB_per_formula_unit": 7.07, "dimensions_of_bonding": 3, "is_polar": false, "nearest_neighbours_Å": {"Co–O": 1.86, "Mn–O": 1.9, "Sr–O": 2.71}, "neighbours": {"Sr": "12 O (8 at 2.71 and 4 at 2.75 Å) [SrO₁₂ cuboctahedron]", "Co": "6 O (2 at 1.86 and 4 at 1.99 Å) [CoO₆ octahedron]", "Mn": "6 O (4 at 1.90 and 2 at 1.91 Å) [MnO₆ octahedron]", "O1": "1 Co at 1.86 Å, 1 Mn at 1.91 Å (Co–O–Mn 180°) and 4 Sr at 2.75 Å", "O2": "1 Mn at 1.90 Å, 1 Co at 1.99 Å (Mn–O–Co 180°) and 4 Sr at 2.71 Å"}, "shortest_distances_of_other_pairs_Å": {"Sr–Co": 3.33, "Sr–Mn": 3.33, "Sr–Sr": 3.77, "Co–Mn": 3.77}, "lowest_mixture_of_other_formulas": [{"formula": "SrCo3O6", "space_group": "C2", "share_of_atoms": 0.333, "formation_energy_eV_per_atom": -1.619, "structure_is_by_analogy": true}, {"formula": "Sr7Mn4O15", "space_group": "P2_1/c", "share_of_atoms": 0.289, "formation_energy_eV_per_atom": -2.709, "structure_is_from": "the Materials Project"}, {"formula": "SrMnO3", "space_group": "C222_1", "share_of_atoms": 0.278, "formation_energy_eV_per_atom": -2.551, "structure_is_from": "the Materials Project"}, {"formula": "SrO2", "space_group": "C2/c", "share_of_atoms": 0.1, "formation_energy_eV_per_atom": -2.196, "structure_is_from": "OQMD"}], "energy_above_that_mixture_meV_per_atom": 63}, "structure": {"cell": {"a": 5.494, "c": 7.549}, "sites": [["Sr", "4d", 0, 0.5, 0.25], ["Co", "2a", 0, 0, 0], ["Mn", "2b", 0, 0, 0.5], ["O", "4e", 0, 0, 0.2468], ["O", "8h", 0.2561, 0.2561, 0]], "relaxed_in": "r²SCAN+U (U = 2.3 eV on Co and 1.7 eV on Mn)", "before_relaxation": {"source": "a calculated one from the Alexandria database", "space_group": "I4/mmm", "cell": {"a": 5.556, "c": 7.664}, "sites": [["Sr", "4d", 0, 0.5, 0.25], ["Co", "2a", 0, 0, 0], ["Mn", "2b", 0, 0, 0.5], ["O", "4e", 0, 0, 0.246], ["O", "8h", 0.2544, 0.2544, 0]]}}, "notes_on_the_results": {"notes": ["Through its 12 O, Sr shares faces with 6 Sr, 4 Co and 4 Mn, and corners with 12 Sr. Through its 6 O, Co shares faces with 8 Sr, and corners with 6 Mn. Through its 6 O, Mn shares faces with 8 Sr, and corners with 6 Co.", "The SrO₂ in the mixture lies 9 meV per atom below a measured form, which is in space group I4/mmm (COD 1010114).", "Occupations of the d shells' natural orbitals, out of 1 for each spin, with U = 2.3 eV on Co and 1.7 eV on Mn: Co, majority 1.00 × 3, 0.95, 0.92 and minority 0.99, 0.37, 0.23 × 3; Mn, majority 0.99 × 3, 0.53, 0.52 and minority 0.28, 0.26, 0.15, 0.14 × 2.", "The electrons with a U may settle in several states, and this is the lowest that a search found in this cell.", "The crystal comes out as a metal with its U, which suits insulators: a U favours moments, and an order of charges or orbitals that would open a gap can be missed."]}, "run_times": {"relaxation_and_ground_state": ["The learned potential PET-OMat, first guess at the structure, which DFT may not use (10 atoms): 7 s on 4 vCPUs (AMD EPYC).", "r²SCAN+U single point, 24 runs (spin-polarised): from 6 s (10 atoms, 75 k-points, light settings) to 33 s (10 atoms, 9×9×9 k-mesh) on 4 vCPUs (AMD EPYC), summing to 4.7 min.", "r²SCAN+U single point, 7 runs (spin-polarised): from 7 s (20 atoms, 108 k-points, light settings) to 42 s (40 atoms, 196 k-points) on 16 vCPUs (AMD EPYC), summing to 2.4 min.", "r²SCAN+U search for the lowest filling of the orbitals, 2 runs (10 atoms, 3×3×3 k-mesh, spin-polarised, light settings): 7 to 30 s each on 4 vCPUs (AMD EPYC).", "r²SCAN+U relaxation, 4 runs (spin-polarised): from 16 s (10 atoms, 7×7×7 k-mesh, 7 steps) to 2.7 min (20 atoms, 196 k-points, 11 steps) on 16 vCPUs (AMD EPYC), summing to 4.5 min.", "r²SCAN+U single point (10 atoms, 6×6×6 k-mesh, light settings): 10 s on 4 vCPUs (AMD EPYC).", "r²SCAN+U single point with band energies, 2 runs (10 atoms, 10×10×10 k-mesh, spin-polarised): 12 s (bands at 7 k-points) and 17 s (bands at 163 k-points) on 16 vCPUs (AMD EPYC).", "Together these used 2.3 vCPU-hours."]}}